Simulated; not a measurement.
{"formula": "Ca4PdAg", "space_group": "P4/mcc", "property": "electric field gradients and quadrupole couplings", "method": {"name": "r²SCAN", "program": "our DFT code", "known_error": "In our tests on 74 crystals, 83 quadrupole couplings of various elements lay typically 10% from the measured ones, and within 25% four times in five, though small ones can be far off."}, "notes": ["The gradients are for atoms at rest. Vzz is the tensor's principal value of largest size. A coupling is the size of eQVzz/h, for the isotope's tabulated quadrupole moment Q (Stone, IAEA, INDC(NDS)-0833, 2021).", "The gradient at Pd is what is left of large parts that cancel. In our repeats of gradients over 0.3 × 10²¹ V/m² that passed our other checks, our DFT code's and VASP's sizes differed by over a quarter at 3 of 36 sites of Pd and 12 of 55 of Pt."], "caution": "Some of these results are doubtful; see the notes after them.", "values": {"sites": {"Ca": {"Vzz_1e21_V_per_m2": 2.42, "asymmetry": 0.72, "Vzz_axis": "at right angles to c", "isotope": "43Ca", "quadrupole_coupling_size_MHz": 2.38, "highest_NQR_line_MHz": 0.483}, "Pd": {"Vzz_1e21_V_per_m2": -6.91, "asymmetry": 0.0, "isotope": "105Pd", "quadrupole_coupling_size_MHz": 110, "highest_NQR_line_MHz": 33.1}, "Ag": {"Vzz_1e21_V_per_m2": null}}}, "structure": {"cell": {"a": 7.299, "c": 6.613}, "sites": [["Ca", "8m", 0.1709, 0.3103, 0], ["Pd", "2a", 0, 0, 0.25], ["Ag", "2c", 0.5, 0.5, 0.25]], "relaxed_in": "r²SCAN", "starting_structure": "a calculated one from the Alexandria database"}, "ground_state": {"method": "r²SCAN", "program": "our DFT code", "energy_above_hull_meV_per_atom": 33, "magnetic_order": "none"}, "notes_on_the_results": {"notes": ["In 10²¹ V/m², Vzz comes out as −3.02 (asymmetry 0.00) at Ag. That isn't given as a value, since it changes much with the k-points.", "At Pd, a coarser mesh of k-points may change the gradient by up to a quarter, or by 0.04 × 10²¹ V/m² where it is small."]}, "run_times": {"this_property": ["Our DFT code, r²SCAN single point with electric field gradients (12 atoms, 588 k-points): 13 s on 16 vCPUs (AMD EPYC).", "Our DFT code, r²SCAN single point with electric field gradients (12 atoms, 250 k-points): 23 s on 4 vCPUs (AMD EPYC).", "Together these used 5.0 vCPU-minutes."]}}